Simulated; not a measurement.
{"formula": "CuMg2AlSe4", "space_group": "I-42m", "property": "point defect", "of": {"defect": "Al vacancy"}, "method": {"name": "HSE06 supercell at one k-point, with the atoms held where r²SCAN left them after a search in PBEsol, and corrected for its size", "program": "VASP 6.6.1, with our DFT code for the band gap and the permittivities, and pydefect 0.10.1 for the correction", "known_error": "This sort of defect wasn't checked systematically, but donors' levels deeper than 0.1 eV were 0.3 eV from measured ones on average, and anion vacancies' 0.5 eV."}, "notes": ["Charges from +3 to −3 were calculated, in a supercell of 48 atoms whose images lie 10.8 Å apart. There, at one mean-value k-point, away from Γ, VASP relaxed 30 defect structures with PBEsol, and then, with r²SCAN, the best at each charge that the defect held. A relaxation stops, often at its first step in the second functional, once it is predicted to gain under 4 meV more in the first or 8 meV in the second, and that gain is counted. One that runs out of steps may have up to 50 meV left. The size correction (after Kumagai and Oba) uses a static permittivity of 7.5 to 7.7 by axis.", "The remaining notes are on the crystal's structure and ground state.", "r²SCAN puts Cu's and Ag's filled d levels too high, so such a compound's gap is typically 0.6 to 1.1 eV too narrow, and can close."], "caution": "Some of these results are doubtful; see the notes after them.", "values": {"host_band_gap_eV": 2.72, "stable_charges": null, "transition_levels": [{"charges": "+2/+1", "above_valence_band_eV": null, "below_conduction_band_eV": null}, {"charges": "+1/-1", "above_valence_band_eV": null, "below_conduction_band_eV": null}, {"charges": "-1/-2", "above_valence_band_eV": null, "below_conduction_band_eV": null}, {"charges": "-2/-3", "above_valence_band_eV": 1.93, "below_conduction_band_eV": 0.79}]}, "structure": {"cell": {"a": 5.767, "c": 11.493}, "sites": [["Cu", "2a", 0, 0, 0], ["Mg", "4d", 0, 0.5, 0.25], ["Al", "2b", 0, 0, 0.5], ["Se", "8i", 0.2457, 0.2457, 0.3844]], "relaxed_in": "r²SCAN", "starting_structure": "a calculated one from the Alexandria database"}, "ground_state": {"method": "r²SCAN", "program": "our DFT code", "energy_above_hull_meV_per_atom": 18, "magnetic_order": "none"}, "notes_on_the_results": {"notes": ["VASP then ran HSE06 on eight of the defect's structures and on the perfect cell, with the atoms held. Those are the states that were stable in r²SCAN or might become so, and the hybrid hasn't tested any other charge. The valence-band top is the perfect cell's highest level, moved by r²SCAN's step from its k-point to the true top, and the gap of 2.7 eV is HSE06's by our DFT code.", "The study in r²SCAN has these doubts. The closed shell at a charge of +1 came out unstable beside a stable open one, from whose structure it wasn't started. So a lower form or spin of it may have been missed, and its energy and levels aren't settled. With the Fermi level at the conduction-band bottom, Mg on Al's site and a distant vacancy of Mg together may cost less, so there this vacancy may turn into such a pair. The hybrid ran only on its structures, so a level beside a charge of +1 isn't settled here either.", "A hybrid can put a charge's structures and spins in another order than r²SCAN does, and tends to favour bonds between anions. So any other one that r²SCAN had relaxed was to be repeated too, if by r²SCAN's differences of energy it would come within 0.2 eV of being stable in HSE06, or within 0.8 eV where it has more such bonds than r²SCAN's choice. That added three runs, at a charge of 0 and −1. For the charge of −1, a state with one more such bond and no unpaired electron lies 0.34 eV below the first one that HSE06 ran, and takes its place. r²SCAN had put it 0.45 eV above its own choice.", "As the Fermi level rises through the gap, the defect's charge seems to go from +2 to +1, then −1, then −2, then −3. (+2/+1) isn't settled, and came out 0.22 eV above the valence-band top and 2.50 eV below the conduction-band bottom. (+1/−1) isn't settled, and came out 0.70 eV above the valence-band top and 2.02 eV below the conduction-band bottom. It takes more than one electron at once (negative U), and there the charge 0 lies 0.17 eV higher. (−2/−3) lies 1.93 eV above the valence-band top and 0.79 eV below the conduction-band bottom.", "At a charge of −3, its 4 nearest Se (at first 2.40 Å away) move by under 0.05 Å on average. At a charge of −2, with one unpaired electron and 78% of the atoms' spin on two Se and two Cu, its 4 nearest Se (at first 2.40 Å away) move by under 0.05 Å on average. At a charge of −1, its 4 nearest Se (at first 2.40 Å away) move by up to 0.5 Å inwards, and two Se have formed a bond of 2.44 Å. At a charge of +1, one Se atom nearby moves 3.0 Å, into the empty site, and then has 3 Se at 2.56 to 2.62 Å. At a charge of +2, with one unpaired electron and 74% of the atoms' spin on four Se, one Se atom nearby moves 2.6 Å, into the empty site, and then has 3 Se at 2.49 to 2.60 Å.", "At a charge of −1 at least one starting structure didn't settle, or rearranged the whole cell, and is left out. At a charge of −1 or above, the vacancy's holes can bond the anions around it in many ways. So further starting structures brought those anions together, or moved one towards the empty site. The most promising new structures, if any, were also relaxed in r²SCAN, and count where it finds them clearly lower. A still lower one isn't ruled out. That near the valence-band top, and at so high a charge, (+2/+1) may not lie in the gap at all, given the error of the correction for the cell's size.", "At a charge of +1 and +2 it has in effect become Se on Al's site beside a vacancy of Se. No barrier to that change was calculated, so a plain vacancy may persist, with other levels. Only the nearest neighbours are listed, so longer bonds may be left out.", "The charge −2 is stable by only 0.08 eV, which is within this method's error, so it may not be stable at all. HSE06 often makes so wide a gap too narrow, by a few tenths of an eV or, in the widest, by over 2 eV, so levels may lie further from one edge or both than is given, and one just inside the true gap may be missed.", "Separate calculations, on this crystal or similar ones, suggest that, at a charge of −1, −2 or −3, the vacancy may have a lower structure than this search found, in which an atom of another element has left its own site for the empty one. So the values that this is estimated to change most aren't given, and others may be off by some tenths of an eV. The other values and notes are for the structures that were found, which may persist behind a barrier that wasn't calculated."]}, "run_times": {"this_property": ["Our DFT code, r²SCAN single point (8 atoms, 75 k-points): 10 s on 4 vCPUs (AMD EPYC).", "Our DFT code, HSE06 single point with band energies (8 atoms, 75 k-points, bands at 2 k-points): 40 s on 16 vCPUs (AMD EPYC).", "Our DFT code, r²SCAN single point with band energies (8 atoms, 5×5×5 k-mesh, bands at 4 k-points): 11 s on 4 vCPUs (AMD EPYC).", "Our DFT code, r²SCAN DFPT Γ-point phonons, permittivity and Born charges with their ground state (8 atoms, 75 k-points, further k-points of its own for the field's response): 34 s on 16 vCPUs (AMD EPYC).", "pydefect, finite-size charge corrections, 46 runs: 2 to 3 s each on 4 vCPUs, summing to 1.9 min.", "Its runs, timed or not, include those on the perfect crystal, and the semilocal search for the defect's structures."]}}